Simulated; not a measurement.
{"formula": "C8H16FeN4Na2O4S2", "space_group": "P2_1/c", "property": "spin–orbit splittings at the band edges", "method": {"name": "r²SCAN with spin–orbit coupling", "program": "dft", "known_error": "In our tests on 11 semiconductors with no atom heavier than tellurium, r²SCAN's split-off energies were typically 5% under the measured ones (in Carrier and Wei, arXiv:cond-mat/0403409), while its gaps are usually too narrow, and its spin splittings have had only one test against measurement (Sakano et al., arXiv:1205.3005)."}, "notes": ["The bands, and so the gap, were made self-consistent with spin–orbit coupling, with no atom moved.", "The crystal has an inversion, which with time reversal keeps every level twofold, so no band's spins are split.", "Coordinates of k are in the reciprocal axes of the conventional cell.", "The remaining notes are on the crystal's structure and ground state.", "The gap in r²SCAN+rVV10 is typically 20 to 30% too narrow, by our tests."], "values": {"r²SCAN_gap_without_the_coupling_eV": 3.35, "r²SCAN_gap_with_the_coupling_eV": 3.35, "valence_top_at": "zone-boundary point k = (0.5, 0, 0)", "conduction_bottom_at": "zone-boundary point k = (0.5, 0, 0)", "valence_spin_splitting_meV": 0, "valence_spin_splitting_coefficient_α_eV_Å": 0, "conduction_spin_splitting_meV": 0, "conduction_spin_splitting_coefficient_α_eV_Å": 0}, "structure": {"cell": {"a": 6.697, "b": 8.435, "c": 14.067, "beta": 111.62}, "sites": [["Na", "2a", 0, 0, 0], ["Na", "2b", 0.5, 0, 0], ["Fe", "2c", 0, 0, 0.5], ["C", "4e", 0.0988, 0.175, 0.7265], ["C", "4e", 0.1613, 0.1744, 0.4829], ["C", "4e", 0.2304, 0.5823, 0.113], ["C", "4e", 0.3126, 0.5782, 0.8669], ["O", "4e", 0.1663, 0.6799, 0.4346], ["O", "4e", 0.3631, 0.5289, 0.6355], ["N", "4e", 0.2495, 0.2139, 0.9687], ["N", "4e", 0.3642, 0.6377, 0.1846], ["H", "4e", 0.0298, 0.252, 0.7686], ["H", "4e", 0.1364, 0.0593, 0.7631], ["H", "4e", 0.2419, 0.2271, 0.7198], ["H", "4e", 0.2733, 0.04, 0.3348], ["H", "4e", 0.3391, 0.6614, 0.8134], ["H", "4e", 0.3762, 0.6401, 0.656], ["H", "4e", 0.4531, 0.5746, 0.9372], ["H", "4e", 0.4478, 0.0306, 0.1966], ["S", "4e", 0.0994, 0.655, 0.8988]], "relaxed_in": "r²SCAN+rVV10", "starting_structure": "a measured one from the Crystallography Open Database"}, "ground_state": {"method": "r²SCAN+rVV10", "program": "dft", "energy_above_hull_meV_per_atom": 220, "magnetic_order": "none"}, "notes_on_the_results": {"notes": ["Without the coupling, neither edge is a threefold level that lies clear of the other bands, so no split-off energy is given.", "The remaining notes are on the crystal's structure and ground state.", "Its volume ends 6% smaller than in the measured structure from which it began. The calculation leaves out thermal and zero-point expansion."]}, "run_times": {"this_property": ["r²SCAN single point, 2 runs (74 atoms): 8 s (18 k-points) and 22 s (60 k-points) on 16 vCPUs (AMD EPYC).", "r²SCAN single point with band energies, 2 runs (74 atoms, 18 k-points): 21 s (bands at 25 k-points) and 25 s (bands at 44 k-points) on 16 vCPUs (AMD EPYC).", "r²SCAN+SOC single point with band energies (74 atoms, 18 k-points, with a search for the band edges over many further k-points): 41 s on 16 vCPUs (AMD EPYC).", "Together these used 31 vCPU-minutes."]}}